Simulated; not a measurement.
{"series": "Pt on Ga's site in different crystals, at a charge of 0, as a scatterer of heat", "what_changes": "the host, in order of its own conductivity", "about": "These values are gathered from the members' own records, and the series may have further members that aren't given here. A pair of members is compared in the methods that have both. The methods disagree on it if two put it in opposite orders, each by more than any stated margin, and it's otherwise too close to tell if one is within that margin. Signs are counted likewise. A percentage is null where the mean size is within the margin. Agreement between methods doesn't show that they're right.", "quantities": [{"quantity": "the thermal resistivity that 1e20 defects per cm³ add at 300 K, in m K/kW", "methods_and_checks": ["Each value is from VASP's force constants in that method, our T-matrix for one defect, and phono3py's Boltzmann equation, with our own sum over the three lowest branches. HSE06 and PBEsol take part of their force constants from r²SCAN, so the three aren't independent. Scattering by free carriers is left out, and for dopants that give them the measured added resistivity is typically four times r²SCAN's. For other impurities r²SCAN's is typically off by a factor of 1.6, either way. Both missed our pass mark of 1.5. Defects nearly always lower the conductivity, so the tally of signs says little here."], "members": [{"member": "ordered InGaZnO4", "r²SCAN": 20.3, "HSE06": 16.7, "PBEsol": 22.3}, {"member": "GaN", "r²SCAN": 6.69, "HSE06": 6.33, "PBEsol": 6.88}], "agreement": {"all methods": {"on_each_member's_sign": {"agree": 2, "disagree": 0}, "on_each_pair's_order": {"agree": 1, "disagree": 0}}, "HSE06 against r²SCAN": {"on_each_member's_sign": {"agree": 2, "disagree": 0}, "on_each_pair's_order": {"agree": 1, "disagree": 0}, "mean_difference": -1.98, "mean_absolute_difference_as_percent_of_the_mean_size": 14.7, "mean_absolute_difference_in_changes_between_members_as_percent_of_their_mean_size": 23.8}, "PBEsol against r²SCAN": {"on_each_member's_sign": {"agree": 2, "disagree": 0}, "on_each_pair's_order": {"agree": 1, "disagree": 0}, "mean_difference": 1.09, "mean_absolute_difference_as_percent_of_the_mean_size": 8.1, "mean_absolute_difference_in_changes_between_members_as_percent_of_their_mean_size": 13.3}}}, {"quantity": "the fall in the conductivity, as a mean over directions, at 300 K with 1e20 defects per cm³, in per cent", "methods_and_checks": ["Each value is from VASP's force constants in that method, our T-matrix for one defect, and phono3py's Boltzmann equation, with our own sum over the three lowest branches. HSE06 and PBEsol take part of their force constants from r²SCAN, so the three aren't independent. Scattering by free carriers is left out, and for dopants that give them the measured added resistivity is typically four times r²SCAN's. For other impurities r²SCAN's is typically off by a factor of 1.6, either way. Both missed our pass mark of 1.5. Defects nearly always lower the conductivity, so the tally of signs says little here."], "members": [{"member": "ordered InGaZnO4", "r²SCAN": 33.4, "HSE06": 29.9, "PBEsol": 34.2}, {"member": "GaN", "r²SCAN": 61.3, "HSE06": 59.7, "PBEsol": 60.3}], "agreement": {"margin": 1.0, "all methods": {"on_each_member's_sign": {"agree": 2, "disagree": 0}, "on_each_pair's_order": {"agree": 1, "disagree": 0}}, "HSE06 against r²SCAN": {"on_each_member's_sign": {"agree": 2, "disagree": 0}, "on_each_pair's_order": {"agree": 1, "disagree": 0}, "mean_difference": -2.55, "mean_absolute_difference_as_percent_of_the_mean_size": 5.4, "mean_absolute_difference_in_changes_between_members_as_percent_of_their_mean_size": 6.8}, "PBEsol against r²SCAN": {"on_each_member's_sign": {"agree": 2, "disagree": 0}, "on_each_pair's_order": {"agree": 1, "disagree": 0}, "mean_difference": -0.1, "mean_absolute_difference_as_percent_of_the_mean_size": 1.9, "mean_absolute_difference_in_changes_between_members_as_percent_of_their_mean_size": 6.5}}}, {"quantity": "the guest's mean stiffness against being moved alone, as a change in per cent from that of the atom that it replaces", "methods_and_checks": ["Each value is from VASP's force constants in that method, our T-matrix for one defect, and phono3py's Boltzmann equation, with our own sum over the three lowest branches. HSE06 and PBEsol take part of their force constants from r²SCAN, so the three aren't independent. Scattering by free carriers is left out, and for dopants that give them the measured added resistivity is typically four times r²SCAN's. For other impurities r²SCAN's is typically off by a factor of 1.6, either way. Both missed our pass mark of 1.5."], "members": [{"member": "ordered InGaZnO4", "r²SCAN": 23.0, "HSE06": 35.0, "PBEsol": 33.0}, {"member": "GaN", "r²SCAN": -47.0, "HSE06": -41.0, "PBEsol": -47.0}], "agreement": {"margin": 2.0, "all methods": {"on_each_member's_sign": {"agree": 2, "disagree": 0}, "on_each_pair's_order": {"agree": 1, "disagree": 0}}, "HSE06 against r²SCAN": {"on_each_member's_sign": {"agree": 2, "disagree": 0}, "on_each_pair's_order": {"agree": 1, "disagree": 0}, "mean_difference": 9.0, "mean_absolute_difference_as_percent_of_the_mean_size": 25.7, "mean_absolute_difference_in_changes_between_members_as_percent_of_their_mean_size": 8.6}, "PBEsol against r²SCAN": {"on_each_member's_sign": {"agree": 2, "disagree": 0}, "on_each_pair's_order": {"agree": 1, "disagree": 0}, "mean_difference": 5.0, "mean_absolute_difference_as_percent_of_the_mean_size": 14.3, "mean_absolute_difference_in_changes_between_members_as_percent_of_their_mean_size": 14.3}}}]}